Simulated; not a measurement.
{"formula": "BaVO2(SeO3)F", "space_group": "Pbca", "property": "spin–orbit splittings at the band edges", "method": {"name": "r²SCAN with spin–orbit coupling", "program": "dft", "known_error": "In our tests on 11 semiconductors with no atom heavier than tellurium, r²SCAN's split-off energies were typically 5% under the measured ones (in Carrier and Wei, arXiv:cond-mat/0403409), while its gaps are usually too narrow, and its spin splittings have had only one test against measurement (Sakano et al., arXiv:1205.3005)."}, "notes": ["The bands, and so the gap, were made self-consistent with spin–orbit coupling, with no atom moved.", "The crystal has an inversion, which with time reversal keeps every level twofold, so no band's spins are split.", "Coordinates of k are in the reciprocal axes of the conventional cell.", "The remaining notes are on the crystal's structure and ground state.", "In our tests on thirteen oxides of pentavalent V, the gap in r²SCAN was from 13% narrower than the measured one to 30% wider, and more often wider."], "values": {"r²SCAN_gap_without_the_coupling_eV": 3.34, "r²SCAN_gap_with_the_coupling_eV": 3.34, "valence_top_at": "Γ", "conduction_bottom_at": "zone-boundary point k = (0, 0.5, 0)", "valence_spin_splitting_meV": 0, "valence_spin_splitting_coefficient_α_eV_Å": 0, "conduction_spin_splitting_meV": 0, "conduction_spin_splitting_coefficient_α_eV_Å": 0}, "structure": {"cell": {"a": 8.394, "b": 13.133, "c": 10.134}, "sites": [["Ba", "8c", 0.1344, 0.187, 0.2324], ["V", "8c", 0.074, 0.5961, 0.9482], ["Se", "8c", 0.1748, 0.5805, 0.544], ["O", "8c", 0.0385, 0.0152, 0.3764], ["O", "8c", 0.129, 0.6026, 0.3878], ["O", "8c", 0.1451, 0.1467, 0.559], ["O", "8c", 0.1484, 0.6694, 0.8339], ["O", "8c", 0.2365, 0.046, 0.042], ["F", "8c", 0.0938, 0.7028, 0.0914]], "relaxed_in": "r²SCAN", "starting_structure": "a measured one from the Crystallography Open Database"}, "ground_state": {"method": "r²SCAN", "program": "dft", "energy_above_hull_meV_per_atom": 0, "magnetic_order": "none"}, "notes_on_the_results": {"notes": ["Without the coupling, neither edge is a threefold level that lies clear of the other bands, so no split-off energy is given."]}, "run_times": {"this_property": ["r²SCAN+SOC single point with band energies (72 atoms, 12 k-points, with a search for the band edges over many further k-points): 1.8 min on 16 vCPUs (Intel Xeon)."]}}